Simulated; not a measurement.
{"formula": "AgInZrS4", "space_group": "Imma", "property": "electronic permittivity and Born charges", "method": {"name": "HSE06 perturbation theory, with the ions held, on the structure from r²SCAN", "program": "dft", "known_error": "In our tests of HSE06 on 19 crystals without moments, the electronic permittivity was typically 2% from the measured one, and at worst 35% too low."}, "notes": ["The indices and the reflectance, at normal incidence, hold well below the gap and above the vibrations, and the polarisability is by Clausius and Mossotti's relation. A single permittivity is a mean over directions, and the single index and the reflectance follow from the mean electronic permittivity. The principal indices are listed lowest first, and the birefringence is their spread.", "Tensors have x along a and y in the plane of a and b, and a Born tensor is that of the atom at its site's listed position, with a row for each direction of the field. An element's sites are numbered in the structure's order.", "The structure's stability wasn't tested in HSE06.", "The remaining notes are on the crystal's structure and ground state.", "r²SCAN puts Cu's and Ag's filled d levels too high, so such a compound's gap is typically 0.6 to 1.1 eV too narrow, and can close."], "caution": "Some of these results are doubtful; see the notes after them.", "values": {"electronic_permittivity": 7.29, "refractive_index": 2.7, "principal_refractive_indices": [2.657, 2.66, 2.781], "birefringence": 0.124, "reflectance_below_the_gap": 0.211, "electronic_polarisability_Å3_per_formula_unit": 25.7, "electronic_permittivity_tensor": [[7.73, 0, 0], [0, 7.06, 0], [0, 0, 7.07]], "born_charges_e": [{"site": "Ag", "mean": 1.13, "tensor": [[1.07, 0, 0], [0, 1.2, 0], [0, 0, 1.13]]}, {"site": "In", "mean": 3.43, "tensor": [[2.76, 0, 0], [0, 3.9, 1.55], [0, 1.54, 3.64]]}, {"site": "Zr", "mean": 5.54, "tensor": [[7.3, 0, 1.37], [0, 3.92, 0], [0.83, 0, 5.41]]}, {"site": "S1", "mean": -2.73, "tensor": [[-3.56, 0, 0], [0, -2.51, -0.3], [0, -0.23, -2.11]]}, {"site": "S2", "mean": -2.33, "tensor": [[-2.0, 0, -0.27], [0, -2.0, 0], [-0.2, 0, -2.98]]}]}, "structure": {"cell": {"a": 7.541, "b": 7.606, "c": 11.089}, "sites": [["Ag", "4e", 0, 0.25, 0.621], ["In", "4a", 0, 0, 0], ["Zr", "4c", 0.25, 0.25, 0.25], ["S", "8h", 0, 0.0195, 0.2469], ["S", "8i", 0.2334, 0.25, 0.0151]], "relaxed_in": "r²SCAN", "starting_structure": "a calculated one from the Alexandria database"}, "ground_state": {"method": "r²SCAN", "program": "dft", "energy_above_hull_meV_per_atom": 17, "magnetic_order": "none"}, "notes_on_the_results": {"notes": ["The DFT code puts the error of ε∞ from its k-points at 0.1, or 1.4% of its mean, which is within the 5% that we allow.", "Where the gap without exact exchange is narrow or closed, as it is here, HSE06's electronic permittivity can be far off."]}, "run_times": {"this_property": ["HSE06 single point (14 atoms, 3×3×3 k-mesh): 24 s on 16 vCPUs (Intel Xeon).", "HSE06 DFPT permittivity and Born charges with their ground state (14 atoms, 3×3×3 k-mesh, 6×6×6 k-mesh for the field's response in a reduced basis, 2×2×2 k-mesh for the exact exchange in that response): 22 min on 32 vCPUs (Intel Xeon).", "Together these used 12 vCPU-hours."]}}